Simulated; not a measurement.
{"property": "capture of carriers at a defect's level", "host": "monoclinic HfO₂", "formula": "HfO2", "space_group": "P2_1/c", "defect": "Si on a site of Hf next to an interstitial N", "symbol": "Si_Hf–N_i", "level": "(0/-1)", "method": "Every value is calculated by DFT, and not measured, in our plane-wave PAW DFT code. Each is under its method's name: the screened hybrid HSE06; DD-r²SCAN, which is r²SCAN with a share of 1/ε∞ = 0.22 of unscreened exact exchange; the middle-range hybrid HISS; or plain r²SCAN, whose gap is too narrow. The cell has 144 sites, on r²SCAN's lattice, with one mean-value k-point and smooth cutoffs centred on 510 eV (HSE06 and HISS) and 540 eV (DD-r²SCAN and r²SCAN). Each charge's start came from a search of many sites, shapes and spins in r²SCAN and HSE06, on an earlier build. HSE06 relaxed those starts. To find two states that a downhill path joins, one charge's structure is then given the other charge and relaxed. Each method relaxed both states at those spins, and followed each along the line through the minima, with closed shells kept unpolarised. Lower electronic states were searched for at both minima's structures, and not at the other points. The points take a looser SCF tolerance than the default, which moved a test's energy by under 0.2 meV. Where the carrier leaves its orbital on the defect, the difference of the two curves is extended as a straight line. Levels have Kumagai and Oba's correction (Phys. Rev. B 89, 195205), and count from that method's own band edges. The ions beyond the cell are added, as a second vibration that a point charge displaces, to the relaxation energies, Huang–Rhys factors, light, barriers and cross-sections. Cross-sections follow Alkauskas, Yan and Van de Walle (Phys. Rev. B 90, 075202), on each method's anharmonic curves. All take HSE06's electron–phonon coupling with the bands within 26 meV of the edge, uncorrected for the cell's charge, and a point charge's Sommerfeld factor at HSE06's harmonic mean mass. That analysis is by our own code. There is no spin–orbit coupling, dispersion term, vibrational entropy or narrowing of the gap by vibrations.", "lab_check": {"result": "This kind missed most of the marks that were set before it was compared with measurements. Only its levels passed. The figures are HSE06's, mostly for Si, Ge and GaN, and no gate oxide or silicon nitride was checked.", "levels": "Passed in HSE06 and DD-r²SCAN, and missed in the other two. 55 of 57 were found, and missed by 0.13 eV on average (10% of the gap), and by up to 0.67. DD-r²SCAN's missed by 0.13, HISS's by 0.18 and r²SCAN's by 0.28. Differences within a host missed by 0.14 eV, which is 90% of their mean size, though those over 0.2 eV had the right sign in 93% of pairs. The only three in oxides (Ga₂O₃ and ZnO) were all about 0.4 eV too shallow (34 to 71% of their depth). HSE06's gaps of GaN and AlN are 8% too narrow, and the other hybrids' 5 to 16% too wide. Oxides' gaps may be further off.", "relaxation_energies": "Missed. 20 were too large by 0.17 eV on average (53% of the measured mean), as an offset and not a factor, and the other hybrids' were larger still. In GaN about 0.07 eV of that comes from how the measured ones are defined. Changes within a host were good to 28%, and those over 0.1 eV had the right sign in 96% of pairs. Ten phonon energies were 37% too low, largely as they leave out the ions beyond the cell.", "light": "Missed. All 16 energies were too low, by 0.45 eV on average (17%; DD-r²SCAN's missed by 12% and HISS's by 11%) and by up to 1.3 in ZnO, though changes over 0.2 eV within a host all had the right sign. Ten widths in GaN were within 11% on average, but their order was unreliable.", "cross_sections": "Missed badly. 30 of 44 got a value. The 16 that release under three times their relaxation energy were off by a median factor of 10, and by up to 10⁵. The other 14 were off by a median factor of about 6,000, and by up to 10¹⁰ or more, nearly all too low, as were all 7 at attractive centres.", "barriers": "Missed. The cross-sections' own had a value for only 11, which missed by 0.02 eV on average, or as much as their size. Of the 16 classical barriers on the curves, 8 were under 0.1 eV, and the rest were 0.12 to 2.3 eV. So a high barrier or a small cross-section here doesn't show that the real capture is slow."}, "known_error": "A random sample, of 69 levels of 25 defects, was repeated in HSE06 in a cell about twice as large, at one k-point. In gaps over 2 eV the levels moved by 0.3% of the gap on average, the relaxation energies by 1.5% of their mean and the barriers by 5% of theirs. In narrower gaps those were 1.3%, 7% and 27%, the last mostly in a few cases. Cross-sections typically moved under twofold, but at worst by over 10⁵ (in Ge). By the later, fuller set of those repeats, about one in nine distances between the minima, and one in seven Huang–Rhys factors, moved by 10% or more. Searching 26 crossings in all coordinates changed their barriers by about 20% of their mean, and lowered 5 by over 0.1 eV. In a small cell, VASP's HSE06 repeated 172 sums of the two relaxation energies to 0.3% of their mean in the wider gaps, and to 0.5% in the narrower. In one more it ended in another electronic state, and was 55% higher. A barrier that rests on an extended curve is rough. Searching 61 defects again, with three times the random moves, found a lower state at 7 of their 183 stable charges (4%).", "definitions": "Q is the mass-weighted distance along the straight line from the higher charge's minimum (x = 0) to the lower's (x = 1). A charge's relaxation energy is its energy at the other's structure above its own minimum. Its phonon energy is from the cell's curvature along Q about that minimum, and its Huang–Rhys factor counts the phonons in its relaxation. A barrier on the curves is the least classical energy at which the two states meet, with the carrier at its band's edge. Tunnelling or a crossing off the line can make a real activation energy far lower, and a repulsive centre's field adds to it. Marcus's is (released − λ)²/4λ, for the mean relaxation energy λ, where the two are within twofold. A capture is inverted if it releases more than the final charge's relaxation energy. Light's energies are vertical ones, between the level and that band's edge. They're given where they lie in the gap and both charges keep the carrier on the defect, and don't show that it glows. A width is at half height, for a Gaussian. It takes one vibration along the line for all those in the cell, and so is narrower than they would give wherever soft and stiff ones both take part. A cross-section is for direct capture by many phonons alone, into one final structure, and is the coefficient over √(3kT/m), with the density-of-states mass. It leaves out capture through excited or hydrogen-like states, other vibrations, Auger capture and light, so a real one can be far larger. The carrier is taken to be in its band, though many oxides trap holes by themselves. A host's atom between the sites, with an empty site beside it, has sometimes just swung aside by about 1 Å, with its bonds whole. A small v is a vacancy.", "notes_with_values_in_HSE06_unless_they_name_another_method": ["In this host HSE06 traps a hole with no defect, about 0.11 eV from its band's edge. So a defect binds one only by as much as its level is deeper than that.", "Some of these results are doubtful; see the notes after them."], "band_gap_eV": {"HSE06": 5.72, "DD-r²SCAN": 6.58, "HISS": 6.58, "r²SCAN": 4.59}, "level_above_valence_band_eV": {"HSE06": 2.37, "DD-r²SCAN": 2.86, "HISS": 3.0, "r²SCAN": 1.58}, "distance_between_the_minima_u½Å": {"HSE06": 2.89, "DD-r²SCAN": 2.83, "HISS": 2.82, "r²SCAN": 2.81}, "longest_move_of_an_atom_Å": {"HSE06": 0.15, "DD-r²SCAN": 0.15, "HISS": 0.15, "r²SCAN": 0.14}, "part_of_each_relaxation_energy_from_ions_beyond_the_cell_eV": 0.28, "states": [{"charge": 0, "net_spin_μB": 1, "structure_in_HSE06": "One Si lies 0.65 Å from a 7-fold site of Hf, with 3 O at 1.62 to 1.65 Å and 1 N at 1.83 Å. One N lies 0.90 Å from a 4-fold site of O, with 1 O at 1.32 Å, 1 Si at 1.83 Å and 2 Hf at 2.36 to 2.78 Å. Those two atoms are 1.83 Å apart. Of the host's other atoms, these have drawn apart: Hf–O from 2.25 to 2.99 Å.", "relaxation_energy_eV": {"HSE06": 1.29, "DD-r²SCAN": 1.33, "HISS": 1.38, "r²SCAN": 1.14}, "phonon_energy_meV": {"HSE06": 32, "DD-r²SCAN": 33, "HISS": 34, "r²SCAN": 31}, "Huang_Rhys_factor": {"HSE06": 35.0, "DD-r²SCAN": 35.0, "HISS": 36.0, "r²SCAN": 31.0}}, {"charge": -1, "net_spin_μB": 0, "structure_in_HSE06": "One Si lies 0.58 Å from a 7-fold site of Hf, with 3 O at 1.64 to 1.69 Å and 1 N at 1.76 Å. One N lies 0.88 Å from a 4-fold site of O, with 1 O at 1.43 Å, 1 Si at 1.76 Å and 2 Hf at 2.23 to 2.57 Å. Those two atoms are 1.76 Å apart. Of the host's other atoms, these have drawn apart: Hf–O from 2.25 to 2.98 Å.", "relaxation_energy_eV": {"HSE06": 1.3, "DD-r²SCAN": 1.33, "HISS": 1.37, "r²SCAN": 1.22}, "phonon_energy_meV": {"HSE06": 32, "DD-r²SCAN": 33, "HISS": 34, "r²SCAN": 32}, "Huang_Rhys_factor": {"HSE06": 35.0, "DD-r²SCAN": 35.0, "HISS": 35.0, "r²SCAN": 33.0}}], "electron_capture": {"reaction": "Si_Hf–N_i(0) + e⁻ → Si_Hf–N_i(-1)", "centre": "neutral", "energy_released_eV": {"HSE06": 3.35, "DD-r²SCAN": 3.72, "HISS": 3.57, "r²SCAN": 3.0}, "Marcus's_barrier_eV": {"HSE06": 0.82, "DD-r²SCAN": 1.08, "HISS": 0.88, "r²SCAN": 0.71}, "emitted_light_eV": {"HSE06": 2.05, "DD-r²SCAN": 2.4, "HISS": 2.21, "r²SCAN": 1.79}, "its_width_at_0_K_eV": {"HSE06": 0.55, "DD-r²SCAN": 0.56, "HISS": 0.57, "r²SCAN": 0.54}, "absorbed_light_that_frees_the_carrier_eV": {"HSE06": 4.64, "DD-r²SCAN": 5.05, "HISS": 4.96, "r²SCAN": 4.15}, "direct_multiphonon_cross_section_at_300_K_cm²": {"HSE06": 2.6e-23, "DD-r²SCAN": "under 1e-24", "HISS": 4.2e-24, "r²SCAN": 1e-21}, "in_HSE06": {"coupling_eV_per_u½Å": 0.021, "coupling_taken_at": "Si_Hf–N_i(-1)", "Sommerfeld_factor_at_300_K": 1.0, "coefficient_at_300_K_cm³_per_s": 2.4e-16, "cross_section_cm²": {"150 K": 1e-24, "450 K": 6.4e-22}, "its_activation_energy_near_300_K_eV": 0.18}}, "hole_capture": {"reaction": "Si_Hf–N_i(-1) + h⁺ → Si_Hf–N_i(0)", "centre": "attractive", "energy_released_eV": {"HSE06": 2.37, "DD-r²SCAN": 2.86, "HISS": 3.0, "r²SCAN": 1.58}, "barrier_rests_on_an_extended_curve_in": "HSE06, DD-r²SCAN and r²SCAN", "barrier_on_the_curves_eV": {"r²SCAN": 0.05}, "Marcus's_barrier_eV": {"HSE06": 0.22, "DD-r²SCAN": 0.44, "HISS": 0.48, "r²SCAN": 0.03}, "emitted_light_eV": {"HSE06": 1.08, "DD-r²SCAN": 1.53, "HISS": 1.62, "r²SCAN": 0.44}, "its_width_at_0_K_eV": {"HSE06": 0.54, "DD-r²SCAN": 0.56, "HISS": 0.58}, "absorbed_light_that_frees_the_carrier_eV": {"HSE06": 3.67, "DD-r²SCAN": 4.18, "HISS": 4.37, "r²SCAN": 2.8}, "doubts_on_the_cross_section": "With the coupling at Si_Hf–N_i(-1) instead, HSE06 gives 2.8e-17 cm². An attractive centre often captures much faster through its hydrogen-like states. A value over 1.4e-14 cm² passes what s-wave scattering allows at 300 K, so it only shows that the capture is very fast.", "direct_multiphonon_cross_section_at_300_K_cm²": {"HSE06": 1.1e-15, "DD-r²SCAN": 5.7e-18, "HISS": 3.7e-18, "r²SCAN": 1.7e-13}, "its_range_among_the_hybrids_in_decades": 2.5, "in_HSE06": {"coupling_eV_per_u½Å": 0.035, "coupling_taken_at": "Si_Hf–N_i(0)", "Sommerfeld_factor_at_300_K": 15.0, "coefficient_at_300_K_cm³_per_s": 7.3e-09, "cross_section_cm²": {"150 K": 5.3e-16, "450 K": 2.6e-15}, "its_activation_energy_near_300_K_eV": 0.05}}, "agreement_between_methods": {"the_level_lies": {"in the gap's lower half": "HSE06, DD-r²SCAN, HISS and r²SCAN"}, "the_lower_barrier_on_the_curves_is": {"the hole's": "HSE06, DD-r²SCAN, HISS and r²SCAN"}, "the_electron's_capture_is": {"inverted": "HSE06, DD-r²SCAN, HISS and r²SCAN"}, "the_hole's_capture_is": {"inverted": "HSE06, DD-r²SCAN, HISS and r²SCAN"}, "range_of_λ_among_the_hybrids_as_percent_of_its_mean": 6}, "atoms_in_HSE06": {"orbital_that_takes_the_carrier": "By Löwdin's projections at x = 0.5 and one k-point, which can make like atoms differ, it has 60% on N1 (mostly p) and 15% on O1 (mostly p), and 1% on the half of the atoms that is furthest from the defect.", "bonds_and_near_distances_that_change_most_Å_from_0_to_-1": ["Hf2–N1 2.780 → 2.566", "Hf1–N1 2.358 → 2.227", "N1–O1 1.316 → 1.426", "Hf2–O1 2.163 → 2.058", "Hf3–O1 2.174 → 2.090", "Hf2–O8 2.387 → 2.470"], "columns": "atom | place at x = 0, in Å from the defect's middle | move to x = 1, in Å | moments at x = 0 and 1, in μB | Bader charges likewise", "nearest_atoms": ["Si1 | 0.54 -0.40 0.61 | -0.05 0.07 -0.12 | 0.04 0.00 | 3.23 3.23", "N1 | -0.54 0.40 -0.61 | -0.12 0.01 0.02 | 0.60 0.00 | -0.67 -1.17", "O1 | -0.40 1.71 -0.53 | 0.01 0.11 -0.02 | 0.21 0.00 | -0.84 -0.95", "O2 | 1.05 -1.71 -0.20 | 0.01 0.02 -0.03 | 0.01 0.00 | -1.56 -1.56", "O3 | 1.70 0.76 0.73 | 0.00 0.02 -0.04 | 0.00 0.00 | -1.53 -1.53", "O4 | 0.66 -0.86 2.20 | -0.06 0.03 -0.09 | 0.00 0.00 | -1.54 -1.53", "Hf1 | -1.87 0.03 -2.53 | 0.04 0.01 0.07 | 0.01 0.00 | 2.76 2.74", "O5 | -1.41 -1.66 -1.42 | 0.00 -0.03 0.02 | 0.01 0.00 | -1.34 -1.34", "O6 | -1.70 -1.43 1.52 | -0.11 -0.06 0.06 | 0.01 0.00 | -1.39 -1.38", "O7 | -1.30 1.42 1.81 | -0.02 -0.01 0.05 | 0.01 0.00 | -1.36 -1.35", "Hf2 | -2.34 2.37 0.18 | 0.07 -0.10 -0.02 | 0.03 0.00 | 2.77 2.75", "Hf3 | 0.39 2.89 -2.17 | 0.00 -0.01 0.00 | 0.02 0.00 | 2.76 2.76", "O8 | -1.17 3.97 -1.15 | 0.02 0.05 -0.02 | 0.00 0.00 | -1.40 -1.39"]}, "curves_in_HSE06": {"columns": "x | Q in u½Å | the cell's energy in eV above its own minimum, of Si_Hf–N_i(0) | of Si_Hf–N_i(-1). Brackets mark a point that the curve leaves out, as one charge's electrons are changing their state there or before it, and a dash one that wasn't obtained.", "points": ["-1.60 | -4.63 | 2.591 | 6.289", "-1.17 | -3.38 | 1.396 | 4.533", "-0.76 | -2.21 | 0.599 | 3.068", "-0.37 | -1.07 | 0.141 | 1.882", "0.00 | 0.00 | 0.000 | 1.015", "0.25 | 0.72 | 0.064 | 0.575", "0.50 | 1.44 | 0.254 | 0.257", "0.75 | 2.16 | 0.569 | 0.065", "1.00 | 2.89 | 1.002 | 0.000", "1.37 | 3.95 | 1.833 | 0.142", "1.76 | 5.07 | (2.795) | 0.602", "2.15 | 6.21 | – | 1.402", "2.56 | 7.39 | – | 2.603"]}, "host_crystal": {"primitive_cell_Å": ["5.1136 0.0000 -0.0068", "0.0000 5.1816 0.0000", "-0.8647 0.0000 5.2237"], "supercell_matrix": [[-1, 2, -1], [1, 2, 1], [2, -1, -1]], "nearest_image_Å": 12.4, "means_over_directions_in_r²SCAN": {"optical_permittivity": 4.55, "static_permittivity": 17.6, "mean_longitudinal_optical_phonon_meV": 83}, "masses_of_one_band_and_valley_in_HSE06": {"electron": {"density_of_states": 1.6, "harmonic_mean": 1.3}, "hole": {"density_of_states": 3.1, "harmonic_mean": 2.7}}}, "notes_on_the_results": {"notes_with_values_in_HSE06_unless_they_name_another_method": ["This Si_Hf–N_i(0) lies 0.13 eV above the lowest that was found at that charge, and so is metastable. The level between the two charges' lowest states is at 2.50 eV from the valence band's edge.", "Si_Hf–N_i(0) is never the lowest charge (a negative U), by at least 0.15 eV: +1 and -1 are equal at 2.66 eV from the valence band's edge."]}, "run_times": ["HSE06 relaxation and search for lower electronic states in our DFT code, 4 runs (145 atoms): 32 to 49 s each on one H100.", "HSE06 in our DFT code: both charges' relaxations, the points of both curves, and the searches for lower electronic states (145 atoms): 243 s on one H100.", "HSE06 relaxation of the perfect supercell, and band edges in the primitive cell, in our DFT code (144 atoms): 19 s on one H200.", "HSE06 electron–phonon couplings with the band edges in our DFT code (145 atoms): 168 s on one H100.", "DD-r²SCAN in our DFT code: both charges' relaxations, the points of both curves, and the searches for lower electronic states (145 atoms): 311 s on one H100.", "DD-r²SCAN relaxation of the perfect supercell, and band edges in the primitive cell, in our DFT code (144 atoms): 17 s on one H200.", "HISS in our DFT code: both charges' relaxations, the points of both curves, and the searches for lower electronic states (145 atoms): 367 s on one H100.", "HISS relaxation of the perfect supercell, and band edges in the primitive cell, in our DFT code (144 atoms): 49 s on one H200.", "r²SCAN in our DFT code: both charges' relaxations, the points of both curves, and the searches for lower electronic states (145 atoms): 1,150 s on 32 vCPUs (AMD EPYC 9755).", "r²SCAN relaxation of the perfect supercell, and band edges in the primitive cell, in our DFT code (144 atoms): 20 s on 32 vCPUs (AMD EPYC)."]}